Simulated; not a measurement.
{"formula": "Na2MgSi", "space_group": "P6_3/mmc", "property": "relaxed structure and formation energy", "method": {"name": "r²SCAN", "program": "dft", "known_error": "On alloys and other crystals with few anions or none in our tests, it missed measured formation enthalpies by 0.05 eV per atom and volumes by 1.5% on average. Its competing phases and elements may have used any of our builds. Put on one zero, their energies agreed within 0.13 meV per atom in nine of ten, but about one magnetic run in fifty ended in another state."}, "notes": ["A learned potential took the relaxation's first steps, and DFT finished it. No distortion of lower symmetry was looked for, except any that an order of spins or orbitals brings, so the crystal may be unstable against one.", "The hull is built from a list of measured and predicted phases of these elements, in the same method. Most of those were relaxed by a learned potential and then loosely by DFT, which in a few left the potential's cell as it was.", "The formation energy is relative to bcc Na, hcp Mg and diamond Si."], "caution": "Some of these results are doubtful; see the notes after them.", "values": {"formation_energy_eV_per_atom": -0.089, "energy_above_hull_meV_per_atom": 5, "cohesive_energy_eV_per_atom": 2.22, "band_gap_eV": 0.22, "gap_is_direct": false, "least_direct_gap_eV": 0.52, "density_g_per_cm3": 1.74, "volume_Å3_per_atom": 23.52, "magnetic_order": "none", "dimensions_of_bonding": 3, "is_polar": false, "nearest_neighbours_Å": {"Mg–Si": 2.74, "Na–Na": 3.14}, "neighbours": {"Na": "4 Na (3 at 3.14 and 1 at 3.29 Å), 4 Si (1 at 3.17 and 3 at 3.20 Å) and 3 Mg at 3.20 Å", "Mg": "3 Si at 2.74 Å and 6 Na at 3.20 Å", "Si": "3 Mg at 2.74 Å and 8 Na (2 at 3.17 and 6 at 3.20 Å)"}, "lowest_mixture_of_other_formulas": [{"formula": "Mg2Si", "space_group": "Fm-3m", "share_of_atoms": 0.375, "formation_energy_eV_per_atom": -0.204, "structure_is_from": "the Materials Project"}, {"formula": "Na", "share_of_atoms": 0.375}, {"formula": "NaSi", "space_group": "C2/c", "share_of_atoms": 0.25, "formation_energy_eV_per_atom": -0.069, "structure_is_from": "the Materials Project"}], "energy_above_that_mixture_meV_per_atom": 5}, "structure": {"cell": {"a": 4.749, "c": 9.634}, "sites": [["Na", "4f", "1/3", "2/3", 0.5791], ["Mg", "2b", 0, 0, 0.25], ["Si", "2c", "1/3", "2/3", 0.25]], "relaxed_in": "r²SCAN", "before_relaxation": {"source": "a calculated one from the Alexandria database", "space_group": "P6_3/mmc", "cell": {"a": 4.774, "c": 9.698}, "sites": [["Na", "4f", "1/3", "2/3", 0.5788], ["Mg", "2b", 0, 0, 0.25], ["Si", "2c", "1/3", "2/3", 0.25]]}}, "notes_on_the_results": {"notes": ["With a gap as narrow as this crystal's, r²SCAN can put the wrong valley lowest, as it does in Ge.", "Learned potentials relaxed some other structures of this formula and put them higher, and DFT didn't calculate them, so one may still be lower. The nearest is in space group P-43m, and is estimated to lie about 45 meV per atom higher.", "The relaxed crystal is itself among the listed phases, one built by analogy with a form of Na₂MgSn.", "No moments survive from a start with parallel spins.", "The band gap is indirect, from a point near k = (0.03, 0, 0) to K. The least direct gap lies at Γ. Here k is in the reciprocal axes of the conventional cell.", "In r²SCAN, a gap as narrow as this crystal's is often half the real one, or less."]}, "run_times": {"relaxation_and_ground_state": ["The learned potential PET-MAD, first guess at the structure, which DFT may not use (8 atoms): 13 s on 4 vCPUs (Intel Xeon).", "r²SCAN single point, 4 runs (8 atoms): from 3 s (256 k-points) to 5 s (81 k-points, spin-polarised, light settings) on 4 vCPUs (AMD EPYC), summing to 16 s.", "r²SCAN relaxation (8 atoms, 108 k-points, 5 steps): 11 s on 4 vCPUs (Intel Xeon).", "r²SCAN single point with band energies, 2 runs (8 atoms, 196 k-points): 6 s (bands at 12 k-points) and 8 s (bands at 85 k-points) on 4 vCPUs.", "Together these used 3.6 vCPU-minutes."]}}